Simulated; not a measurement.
{"material": "Hf0.5Zr0.5O2 with La on 6.25% of the cation sites and compensating vacancies on 1.56% of the O sites, stress-free", "series": ["Hf0.5Zr0.5O2 with 2 X on cation sites and 1 anion vacancy, in a cell of 32 formula units, stress-free: the element X changes", "Fluorite oxides with 2 La on cation sites and 1 anion vacancy, in a cell of 32 formula units, stress-free: the host changes", "Hf0.5Zr0.5O2 with 2n La on cation sites and n anion vacancies, in a cell of 32 formula units, stress-free: the number n changes"], "method": "Plane-wave PAW DFT in our DFT code, with static nuclei, in a neutral periodic cell of 32 formula units, Hf15Zr15La2O63. Structures were searched with the learned potential PET-MAD, which also proposed the steps, and relaxed on r²SCAN+rVV10's forces at the k-point (¼, ¼, ¼). Values in r²SCAN, PBEsol and LDA are each relaxed again in that functional, on its own lattice, and HSE06's are single points on the r²SCAN+rVV10 structures. Energies, gaps and charges are taken on four k-points that include Γ, after a search for lower electronic states, which also tries spin in the main method, and in the others if the gap is narrow. A gap is between the last filled and the first empty level there, a defect's included. The smooth cutoff is centred at 570 eV, or 510 eV in HSE06. The cell's edges are free and its angles held, but for the monoclinic phase's own. The polar phase's long axis is a, its polar and spacer layers alternate along b, and its polar axis is c. Space groups are those of the pure oxides. Each phase was tested for a plateau by relaxing its atoms further, towards 0.001 eV/Å, and then its cell if they moved, and any fall of over 0.5 meV per formula unit was kept. The cations are in one fixed quasi-random arrangement. Coordinations are Hoppe's effective ones, with their weighted bond lengths. PET-MAD tried each compensating vacancy or guest anion on each site in turn, separately in each stress-free phase. The search for the tetragonal phase leans against forms in which Hf and Zr lose their eighth bond, and of two searches for a sevenfold phase, one that keeps it whole is preferred to one that half collapses. Two cells' levels are lined up by the mean electrostatic potential at their O atoms. There is no vibrational, surface or interface energy.", "known_errors": ["The checks against measurements give mean differences, for r²SCAN+rVV10 unless another method is named. Our marks were set beforehand. A value's is in brackets, and changes between compositions or stresses have to be within 50% of their size, with 80% going the right way.", "The polar phase's lattice constants, against measured ones of HfO2 with Ce, Y or Zr and of ZrO2: 0.6% off on 16 values (mark 1%). This met our marks.", "The HSE06 gap, against a film of Hf0.5Zr0.5O2: 6% too high on 1 value (mark 10%). This met our marks.", "The tetragonal phase's energy over the monoclinic's at 0 K, against the heats of that change in hot HfO2 and ZrO2: 28% too high on 2 values (mark 30%); the change is 98% off. This missed our marks.", "Whether the dopants with which one lab found a high remanent polarisation (Y, La, Sr, Ba, Nd, Sm and Er) favour polar over monoclinic HfO2, at 6.25%, more than those with a low one (Al, Ga, In, Mg, Co and Ni): 42 of 42 pairs go the right way. This met our marks. The order within either group wasn't tested.", "Which way HfO2's phases move with more Y, Sr, Ba, Mg or Ce, against experiment: 5 of 6 go the right way. This met our marks. The wrong one is Mg's.", "Other dopants weren't checked, nor the effects of vacancies or strain.", "VASP's r²SCAN+rVV10 differs by 6% on 23 energies (of 36 meV per formula unit on average).", "In undoped crystals, on 33 energies (of 47 meV per formula unit on average), the differences from the RPA are 6% for r²SCAN+rVV10, 33% for r²SCAN, 13% for PBEsol, 35% for LDA and 50% for HSE06.", "A doped cell's stress-free phases are searched twice, the second time harder. So a lower form may remain.", "Another quasi-random arrangement of the dopants changed 84 energies between phases by 24% on average, and 28 meV per formula unit at most."], "doubts": ["Some of these results are doubtful; see the notes after them."], "energy_over_the_polar_phase_meV_per_formula_unit": {"monoclinic (P2₁/c)": {"r²SCAN+rVV10": -11.5, "r²SCAN": -26.1, "PBEsol": -28.0, "LDA": -16.0, "HSE06": -34.9, "methods_agree_on_the_sign": "yes"}, "antipolar orthorhombic (Pbca)": {"r²SCAN+rVV10": -9.6, "r²SCAN": -6.0, "PBEsol": -7.1, "LDA": -9.2, "HSE06": -3.3, "methods_agree_on_the_sign": "yes"}, "tetragonal (P4₂/nmc)": {"r²SCAN+rVV10": 17.1, "r²SCAN": 18.8, "PBEsol": 14.4, "LDA": 4.9, "HSE06": 16.8, "methods_agree_on_the_sign": "yes"}}, "lowest_of_these": {"r²SCAN+rVV10": "monoclinic or antipolar (within 2 meV)", "r²SCAN": "monoclinic", "PBEsol": "monoclinic", "LDA": "monoclinic", "HSE06": "monoclinic"}, "r²SCAN+rVV10_over_the_polar_phase_in_two_other_quasi_random_arrangements_searched_once_meV_per_formula_unit": [{"monoclinic": -19.7, "antipolar": -23.2, "tetragonal": 14.5, "Pbcn": 78.2}, {"monoclinic": -11.1, "antipolar": -11.0, "tetragonal": 14.5}], "changes": {"from": "Hf0.5Zr0.5O2, stress-free", "the monoclinic (P2₁/c) phase's energy over the polar phase's, in meV per formula unit": {"r²SCAN+rVV10": 27.4, "r²SCAN": 29.6, "PBEsol": 28.4, "LDA": 28.2, "HSE06": 30.7, "methods_agree_on_the_sign": "yes"}, "the antipolar orthorhombic (Pbca) phase's energy over the polar phase's, in meV per formula unit": {"r²SCAN+rVV10": 7.2, "r²SCAN": 7.0, "PBEsol": 6.9, "LDA": 6.7, "HSE06": 7.2, "methods_agree_on_the_sign": "yes"}, "the tetragonal (P4₂/nmc) phase's energy over the polar phase's, in meV per formula unit": {"r²SCAN+rVV10": -36.8, "r²SCAN": -37.6, "PBEsol": -36.1, "LDA": -34.3, "HSE06": -37.4, "methods_agree_on_the_sign": "yes"}, "the polar phase's gap, in eV": {"r²SCAN+rVV10": -0.64, "r²SCAN": -0.6, "PBEsol": -0.55, "LDA": -0.6, "HSE06": -0.71, "methods_agree_on_the_sign": "yes"}, "the polar phase's last filled and first empty levels, in eV": {"HSE06": [0.0, -0.71]}}, "phases": {"polar orthorhombic (Pca2₁)": {"search": "PET-MAD relaxed 91 starts, of which 91 kept this phase, and r²SCAN+rVV10 refined 11.", "r²SCAN+rVV10": {"a_b_c_A": [5.281, 5.066, 5.108], "volume_per_cation_site_A3": 34.17, "by_element": {"La": {"coordination": 6.5, "bond_A": 2.393, "bader_charge_e": 2.14}, "Hf": {"coordination": 6.7, "bond_A": 2.133, "bader_charge_e": 2.73}, "Zr": {"coordination": 6.5, "bond_A": 2.141, "bader_charge_e": 2.68}, "O": {"coordination": 3.3, "bond_A": 2.141, "bader_charge_e": -1.36}}, "mean_anion_shifts_from_fluorite_A": {"tetragonal_along_a": 0.351, "polar_along_c": 0.277, "antipolar_along_c": 0.276}, "rms_shift_from_the_pure_phase_A": 0.13}, "r²SCAN": {"a_b_c_A": [5.298, 5.078, 5.124]}, "PBEsol": {"a_b_c_A": [5.271, 5.06, 5.101]}, "LDA": {"a_b_c_A": [5.225, 5.022, 5.058]}, "gap_eV": {"r²SCAN+rVV10": 3.94, "r²SCAN": 3.98, "PBEsol": 3.48, "LDA": 3.45, "HSE06": 5.01}, "lowest_sites_found": [{"what": "anion vacancy", "bonded_sites": ["Hf", "La", "Zr"], "nearest_dopant_A": 2.0}]}, "monoclinic (P2₁/c)": {"search": "PET-MAD relaxed 91 starts, of which 91 kept this phase, and r²SCAN+rVV10 refined 16.", "r²SCAN+rVV10": {"a_b_c_A": [5.28, 5.127, 5.251], "angles_deg": [90.0, 90.0, 98.6], "volume_per_cation_site_A3": 35.14, "by_element": {"La": {"coordination": 6.1, "bond_A": 2.361, "bader_charge_e": 2.14}, "Hf": {"coordination": 6.6, "bond_A": 2.129, "bader_charge_e": 2.72}, "Zr": {"coordination": 6.6, "bond_A": 2.141, "bader_charge_e": 2.68}, "O": {"coordination": 3.4, "bond_A": 2.141, "bader_charge_e": -1.35}}}, "r²SCAN": {"a_b_c_A": [5.324, 5.155, 5.248], "angles_deg": [90.0, 90.0, 98.9]}, "PBEsol": {"a_b_c_A": [5.294, 5.134, 5.235], "angles_deg": [90.0, 90.0, 99.1]}, "LDA": {"a_b_c_A": [5.233, 5.086, 5.202], "angles_deg": [90.0, 90.0, 98.9]}, "gap_eV": {"r²SCAN+rVV10": 3.98, "r²SCAN": 3.99, "PBEsol": 3.49, "LDA": 3.47, "HSE06": 5.03}, "last_filled_and_first_empty_levels'_shifts_from_the_polar_phase_eV": {"HSE06": [-0.01, 0.01]}, "lowest_sites_found": [{"what": "anion vacancy", "bonded_sites": ["Hf", "La", "Zr"], "nearest_dopant_A": 2.1}]}, "antipolar orthorhombic (Pbca)": {"search": "PET-MAD relaxed 91 starts, of which 91 kept this phase, and r²SCAN+rVV10 refined 8.", "r²SCAN+rVV10": {"a_b_c_A": [5.269, 5.041, 5.11], "volume_per_cation_site_A3": 33.93, "by_element": {"La": {"coordination": 6.5, "bond_A": 2.388, "bader_charge_e": 2.14}, "Hf": {"coordination": 6.8, "bond_A": 2.134, "bader_charge_e": 2.73}, "Zr": {"coordination": 6.6, "bond_A": 2.146, "bader_charge_e": 2.68}, "O": {"coordination": 3.4, "bond_A": 2.144, "bader_charge_e": -1.36}}}, "r²SCAN": {"a_b_c_A": [5.279, 5.055, 5.125]}, "PBEsol": {"a_b_c_A": [5.26, 5.036, 5.103]}, "LDA": {"a_b_c_A": [5.22, 4.996, 5.06]}, "gap_eV": {"r²SCAN+rVV10": 4.06, "r²SCAN": 4.12, "PBEsol": 3.59, "LDA": 3.55, "HSE06": 5.13}, "last_filled_and_first_empty_levels'_shifts_from_the_polar_phase_eV": {"HSE06": [-0.03, 0.08]}, "lowest_sites_found": [{"what": "anion vacancy", "bonded_sites": ["Hf", "La", "Zr"], "nearest_dopant_A": 2.0}]}, "tetragonal (P4₂/nmc)": {"search": "PET-MAD relaxed 91 starts, of which 83 kept this phase, and r²SCAN+rVV10 refined 18.", "r²SCAN+rVV10": {"a_b_c_A": [5.203, 5.117, 5.109], "volume_per_cation_site_A3": 34.01, "by_element": {"La": {"coordination": 7.0, "bond_A": 2.42, "bader_charge_e": 2.15}, "Hf": {"coordination": 6.4, "bond_A": 2.125, "bader_charge_e": 2.73}, "Zr": {"coordination": 6.8, "bond_A": 2.16, "bader_charge_e": 2.69}, "O": {"coordination": 3.3, "bond_A": 2.151, "bader_charge_e": -1.36}}, "rms_shift_from_the_pure_phase_A": 0.26, "share_of_Hf_and_Zr_with_eight_bonds_of_those_that_vacancies_allow": 0.61}, "r²SCAN": {"a_b_c_A": [5.23, 5.129, 5.12]}, "PBEsol": {"a_b_c_A": [5.182, 5.113, 5.105]}, "LDA": {"a_b_c_A": [5.126, 5.069, 5.065]}, "gap_eV": {"r²SCAN+rVV10": 4.49, "r²SCAN": 4.53, "PBEsol": 4.03, "LDA": 3.99, "HSE06": 5.64}, "last_filled_and_first_empty_levels'_shifts_from_the_polar_phase_eV": {"HSE06": [-0.08, 0.55]}, "lowest_sites_found": [{"what": "anion vacancy", "bonded_sites": ["Hf", "La", "Zr", "Zr"], "nearest_dopant_A": 2.1}]}, "non-polar orthorhombic (Pbcn)": {"search": "PET-MAD relaxed 123 starts, of which 106 kept this phase, and r²SCAN+rVV10 refined 8.", "not_found": "In r²SCAN+rVV10 it relaxed to a structure nearer to the polar phase. It ended 0.13 Å rms from the pure polar phase, with 0 atoms over 0.7 Å from its sites, and 7% of the way to the antipolar phase. That end lies at +0.0 meV per formula unit from the polar phase."}}, "r²SCAN+rVV10_structure_of_the_polar_phase": {"cell_A": [[10.562, 0.0, 0.0], [0.0, 10.132, 0.0], [0.0, 0.0, 10.216]], "fractional_positions": {"La": "0.0069 0.0001 0.0060; 0.2471 0.4924 0.2484", "Hf": "0.0156 0.0101 0.4995; 0.9799 0.2431 0.7514; 0.0164 0.5107 0.5031; 0.9873 0.7398 0.2526; 0.2640 0.2394 0.5069; 0.2659 0.7437 0.4999; 0.5020 0.2366 0.2600; 0.4850 0.2420 0.7522; 0.5139 0.5112 0.9946; 0.5137 0.5126 0.4961; 0.4854 0.7475 0.2482; 0.7328 0.0093 0.7511; 0.7618 0.2462 0.0007; 0.7665 0.2423 0.5039; 0.7651 0.7370 0.9953", "Zr": "0.9799 0.2479 0.2557; 0.0113 0.5115 0.9998; 0.9823 0.7382 0.7454; 0.2367 0.0149 0.2574; 0.2332 0.0054 0.7435; 0.2609 0.2334 0.9817; 0.2336 0.5094 0.7495; 0.2666 0.7423 0.9972; 0.5155 0.0084 0.0019; 0.5167 0.0069 0.5027; 0.4842 0.7418 0.7482; 0.7403 0.0086 0.2497; 0.7329 0.5148 0.2512; 0.7308 0.5079 0.7463; 0.7658 0.7447 0.4999", "O": "0.1461 0.1633 0.1346; 0.1159 0.1504 0.3793; 0.1301 0.1448 0.6238; 0.1232 0.1541 0.8653; 0.0496 0.4148 0.1829; 0.1742 0.4050 0.4530; 0.0612 0.4142 0.6914; 0.1897 0.4165 0.9535; 0.1260 0.6616 0.1201; 0.1161 0.6471 0.3794; 0.1351 0.6440 0.6235; 0.1154 0.6392 0.8707; 0.0735 0.9148 0.2140; 0.1899 0.9193 0.4442; 0.0635 0.9098 0.6793; 0.1935 0.9039 0.9160; 0.3869 0.1418 0.1266; 0.3723 0.1134 0.3767; 0.3857 0.1096 0.6248; 0.3687 0.1000 0.8721; 0.4154 0.3545 0.4091; 0.3131 0.3359 0.6854; 0.4280 0.3441 0.9257; 0.3925 0.6220 0.1168; 0.3743 0.6208 0.3783; 0.3811 0.6035 0.6235; 0.3670 0.6064 0.8720; 0.3245 0.8575 0.1710; 0.4320 0.8488 0.4241; 0.3201 0.8397 0.6746; 0.4397 0.8408 0.9261; 0.6360 0.1454 0.1288; 0.6217 0.1439 0.3816; 0.6352 0.1456 0.6296; 0.6110 0.1449 0.8791; 0.5376 0.4108 0.1745; 0.6718 0.4045 0.4241; 0.5617 0.4071 0.6721; 0.6761 0.4088 0.9265; 0.6343 0.6435 0.1245; 0.6155 0.6472 0.3740; 0.6304 0.6426 0.6218; 0.6168 0.6453 0.8731; 0.5709 0.9137 0.1811; 0.6837 0.9097 0.4276; 0.5671 0.9101 0.6787; 0.6850 0.9125 0.9309; 0.8748 0.1238 0.1361; 0.8665 0.1074 0.3814; 0.8839 0.1064 0.6258; 0.8534 0.1188 0.8691; 0.8024 0.3492 0.1781; 0.9249 0.3465 0.4325; 0.8146 0.3416 0.6781; 0.9331 0.3385 0.9334; 0.8802 0.6114 0.1236; 0.8660 0.6081 0.3729; 0.8809 0.6052 0.6224; 0.8613 0.5941 0.8728; 0.8278 0.8501 0.1670; 0.9330 0.8410 0.4319; 0.8132 0.8419 0.6774; 0.9247 0.8193 0.9164"}}, "notes_on_the_results": {"doubts": ["The cell that is listed as tetragonal is so only on average. It has distorted with the cell's own period, and only 61% of the Hf and Zr that could have eight bonds keep them. An undistorted tetragonal phase would lie higher."]}, "run_times": ["one phase's search with PET-MAD, and its r²SCAN+rVV10 relaxations in our DFT code, 10 runs (95 atoms): 592 to 3,458 s each on 4 vCPUs (AMD EPYC).", "tighter r²SCAN+rVV10 relaxations of the phases in our DFT code, 14 runs (95 atoms): 54 to 880 s each on 8 vCPUs (AMD EPYC, Intel Xeon).", "r²SCAN+rVV10 single points in our DFT code, with a search for lower electronic states and Bader charges (95 atoms): 1,432 s on 16 vCPUs (Intel Xeon Platinum 8488C).", "the phases, bands and saddle relaxed again in r²SCAN, in our DFT code, with steps from PET-MAD (95 atoms): 2,749 s on 8 vCPUs (Intel Xeon).", "tighter r²SCAN relaxations of the phases in our DFT code (95 atoms): 927 s on 8 vCPUs (Intel Xeon).", "r²SCAN single points in our DFT code, with a search for lower electronic states (95 atoms): 584 s on 16 vCPUs (Intel Xeon).", "the phases, bands and saddle relaxed again in PBEsol, in our DFT code, with steps from PET-MAD (95 atoms): 2,174 s on 8 vCPUs (Intel Xeon).", "tighter PBEsol relaxations of the phases in our DFT code (95 atoms): 696 s on 8 vCPUs (Intel Xeon).", "PBEsol single points in our DFT code, with a search for lower electronic states (95 atoms): 308 s on 16 vCPUs (Intel Xeon).", "the phases, bands and saddle relaxed again in LDA, in our DFT code, with steps from PET-MAD (95 atoms): 2,849 s on 8 vCPUs (Intel Xeon).", "tighter LDA relaxations of the phases in our DFT code (95 atoms): 692 s on 8 vCPUs (Intel Xeon).", "LDA single points in our DFT code, with a search for lower electronic states (95 atoms): 59 s on 16 vCPUs (AMD EPYC 9R45).", "HSE06 single points in our DFT code, with a search for lower electronic states (95 atoms): 69 s on one H100.", "one phase's search with PET-MAD, and its r²SCAN+rVV10 relaxations in our DFT code, 10 runs (95 atoms): 383 to 1,118 s each on 8 vCPUs (AMD EPYC).", "r²SCAN+rVV10 single points in our DFT code, with a search for lower electronic states, 2 runs (95 atoms): 147 to 340 s each on 16 vCPUs (AMD EPYC, Intel Xeon)."]}